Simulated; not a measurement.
{"formula": "CdB2O2(OH)4", "space_group": "C2/c", "property": "spin–orbit splittings at the band edges", "method": {"name": "r²SCAN with spin–orbit coupling", "program": "dft", "known_error": "In our tests on 11 semiconductors with no atom heavier than tellurium, r²SCAN's split-off energies were typically 5% under the measured ones (in Carrier and Wei, arXiv:cond-mat/0403409), while its gaps are usually too narrow, and its spin splittings have had only one test against measurement (Sakano et al., arXiv:1205.3005)."}, "notes": ["The bands, and so the gap, were made self-consistent with spin–orbit coupling, with no atom moved.", "The crystal has an inversion, which with time reversal keeps every level twofold, so no band's spins are split.", "Coordinates of k are in the reciprocal axes of the conventional cell.", "The remaining notes are on the crystal's structure and ground state.", "The gap in r²SCAN is typically 20 to 30% too narrow, by our tests."], "structure": {"cell": {"a": 9.801, "b": 9.304, "c": 4.465, "beta": 94.45}, "sites": [["Cd", "4e", 0, 0.2083, 0.25], ["H", "8f", 0.1108, 0.4764, 0.3496], ["H", "8f", 0.2024, 0.2857, 0.7201], ["B", "8f", 0.2075, 0.0699, 0.8054], ["O", "8f", 0.1386, 0.4182, 0.1815], ["O", "8f", 0.1432, 0.2031, 0.6866], ["O", "8f", 0.1653, 0.0513, 0.112]], "relaxed_in": "r²SCAN", "starting_structure": "a guess, made by putting other elements into another crystal's structure, and relaxing or resizing it with learned potentials"}, "values": {"r²SCAN_gap_without_the_coupling_eV": 4.81, "r²SCAN_gap_with_the_coupling_eV": 4.81, "valence_top_at": "zone-boundary point k = (1, 0, 0)", "conduction_bottom_at": "Γ", "valence_spin_splitting_meV": 0, "valence_spin_splitting_coefficient_α_eV_Å": 0, "conduction_spin_splitting_meV": 0, "conduction_spin_splitting_coefficient_α_eV_Å": 0}, "ground_state": {"method": "r²SCAN", "program": "dft", "energy_above_hull_meV_per_atom": 4, "magnetic_order": "none"}, "notes_on_the_results": {"notes": ["Without the coupling, neither edge is a threefold level that lies clear of the other bands, so no split-off energy is given."]}, "run_times": {"this_property": ["r²SCAN+SOC single point with band energies (26 atoms, 48 k-points, with a search for the band edges over many further k-points): 11 s on 16 vCPUs (Intel Xeon)."]}}